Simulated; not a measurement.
{"formula": "Rh4Ir5Pt", "space_group": "C2/m", "property": "relaxed structure and formation energy", "method": {"name": "r²SCAN", "program": "our DFT code", "known_error": "On alloys and other crystals with few anions or none in our tests, it missed measured formation enthalpies by 0.05 eV per atom and volumes by 1.5% on average. Its competing phases and elements may have used any of our builds. Put on one zero, their energies agreed within 0.13 meV per atom in nine of ten, but about one magnetic run in fifty ended in another state."}, "notes": ["A learned potential took the relaxation's first steps, and DFT finished it. No distortion of lower symmetry was looked for, except any that an order of spins or orbitals brings, so the crystal may be unstable against one.", "The values with spin–orbit coupling rest on a further run, with no atom moved. All the others leave it out. In our tests on six compounds, our DFT code and VASP differed by 0.01 eV per atom on average in the coupling's effect on the formation energy.", "The hull is built from a list of measured and predicted phases of these elements, in the same method. Most of those were relaxed by a learned potential and then loosely by DFT, which in a few left the potential's cell as it was.", "In our tests the cohesive energies of 22 transition metals missed by 0.4 eV per atom on average, and a compound carries its elements' errors in proportion.", "The states at the Fermi level are averaged over about 0.1 eV.", "A label such as Rh1 counts that element's sites, in the structure's order.", "The formation energy is relative to fcc Rh, fcc Ir and fcc Pt.", "Our list of phases has no other structure of this formula, so none was compared."], "structure": {"cell": {"a": 14.096, "b": 2.711, "c": 7.679, "beta": 105.85}, "sites": [["Rh", "4i", 0.2013, 0, 0.6014], ["Rh", "4i", 0.3994, 0, 0.1951], ["Ir", "2a", 0, 0, 0], ["Ir", "4i", 0.1997, 0, 0.0994], ["Ir", "4i", 0.3982, 0, 0.7031], ["Pt", "2c", 0, 0, 0.5]], "relaxed_in": "r²SCAN", "before_relaxation": {"source": "a calculated one from the Alexandria database", "space_group": "C2/m", "cell": {"a": 14.235, "b": 2.736, "c": 7.734, "beta": 105.77}, "sites": [["Rh", "4i", 0.2013, 0, 0.6012], ["Rh", "4i", 0.3995, 0, 0.1952], ["Ir", "2a", 0, 0, 0], ["Ir", "4i", 0.1997, 0, 0.0994], ["Ir", "4i", 0.3982, 0, 0.7037], ["Pt", "2c", 0, 0, 0.5]]}}, "values": {"formation_energy_eV_per_atom": -0.018, "energy_above_hull_meV_per_atom": 18, "cohesive_energy_eV_per_atom": 6.32, "band_gap_eV": 0.0, "states_at_fermi_level_per_eV_per_atom": 1.05, "unenhanced_sommerfeld_coefficient_mJ_per_K2_per_mol_of_atoms": 2.46, "density_g_per_cm3": 18.45, "volume_Å3_per_atom": 14.11, "magnetic_order": "none", "formation_energy_with_spin_orbit_eV_per_atom": -0.029, "band_gap_with_spin_orbit_eV": 0.0, "states_at_fermi_level_with_spin_orbit_per_eV_per_atom": 1.06, "dimensions_of_bonding": 3, "is_polar": false, "nearest_neighbours_Å": {"Rh–Ir": 2.67, "Pt–Pt": 2.71}, "neighbours": {"Rh1": "5 Ir (1 at 2.67, 2 at 2.70 and 2 at 2.74 Å), 6 Rh (2 at 2.70, 2 at 2.71 and 2 at 2.74 Å) and 1 Pt at 2.73 Å [cuboctahedron]", "Rh2": "6 Ir at 2.68 to 2.74 Å, 4 Rh (2 at 2.71 and 2 at 2.74 Å) and 2 Pt at 2.74 Å [cuboctahedron]", "Ir1": "4 Rh at 2.69 Å and 8 Ir (4 at 2.70 and 4 at 2.71 Å) [cuboctahedron]", "Ir2": "5 Rh (2 at 2.68, 2 at 2.70 and 1 at 2.71 Å) and 7 Ir (2 at 2.68 and 5 at 2.71 Å) [cuboctahedron]", "Ir3": "4 Rh (1 at 2.67 and 3 at 2.74 Å), 6 Ir (2 at 2.68, 2 at 2.70 and 2 at 2.71 Å) and 2 Pt at 2.75 Å [cuboctahedron]", "Pt": "2 Pt at 2.71 Å, 6 Rh (2 at 2.73 and 4 at 2.74 Å) and 4 Ir at 2.75 Å [cuboctahedron]"}, "lowest_mixture_of_other_formulas": [{"formula": "RhIr2", "space_group": "Immm", "share_of_atoms": 0.6, "formation_energy_eV_per_atom": -0.027, "structure_is_from": "Alexandria"}, {"formula": "Rh2IrPt", "space_group": "P4/mmm", "share_of_atoms": 0.4, "formation_energy_eV_per_atom": -0.05, "structure_is_from": "our own calculations"}], "energy_above_that_mixture_meV_per_atom": 18}, "notes_on_the_results": {"notes": ["No lower state came from starting with parallel or opposed spins."]}, "run_times": {"relaxation_and_ground_state": ["The learned potential PET-MAD, first guess at the structure, which DFT may not use (10 atoms): 10 s on 4 vCPUs (Intel Xeon).", "Our DFT code, r²SCAN single point, 4 runs (10 atoms): from 11 s (300 k-points, light settings) to 13 s (240 k-points, light settings) on 4 vCPUs (AMD EPYC), summing to 49 s.", "Our DFT code, r²SCAN single point, 18 runs: from 7 s (10 atoms, 240 k-points, spin-polarised, light settings) to 42 s (20 atoms, 160 k-points, spin-polarised, light settings) on 16 vCPUs (AMD EPYC), summing to 4.2 min.", "Our DFT code, r²SCAN relaxation, 2 runs (10 atoms): 12 s (300 k-points, 5 steps) and 18 s (648 k-points, 4 steps) on 16 vCPUs (AMD EPYC).", "Our DFT code, r²SCAN single point with band energies (10 atoms, 375 k-points, bands at 414 k-points): 19 s on 16 vCPUs (AMD EPYC).", "Our DFT code, r²SCAN single point with density of states (10 atoms, 144 k-points, 1,152-point k-mesh for the density of states): 14 s on 16 vCPUs (AMD EPYC).", "Our DFT code, r²SCAN+SOC single point with density of states (10 atoms, 144 k-points, 1,152-point k-mesh for the density of states): 45 s on 16 vCPUs (AMD EPYC).", "Together these used 99 vCPU-minutes."]}}